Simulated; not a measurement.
{"property": "core-level binding energies and their shifts (XPS)", "surface": "bare Rh(111)", "species": "iPrOH (isopropanol), adsorbed whole. Its O is bonded to 1 Rh of the surface.", "structure_from": "r²SCAN+rVV10 in our DFT code relaxed it, after a search with a learned potential. It's the lowest structure found in which the adsorbate stays whole, and its reactions, which may lead lower, weren't searched for. In that functional it lies at -1.02 eV from the clean slab and the free adsorbate.", "series": ["Core levels after adsorption of water and the alcohols, ROH, on bare Rh(111), changing the group R", "Core levels after adsorption of iPrOH on the close-packed faces of bare metals, changing the metal"], "slab": "The slab was cut from the bulk crystal, with 4 atomic layers. The lowest 2 are held at the bulk's places. Here its cell has 64 Rh, 3 C, O and 8 H in all, on 0.99 nm², which makes 1.01 of the added species per nm².", "definition": "A binding energy is the energy that takes one electron out of that atom's core shell, with the other electrons relaxed and the nuclei held, as in the main line of an X-ray photoelectron spectrum (XPS). It counts from the Fermi level. For a shift from a gas, the clean face's work function is added. A shift is this line less the other, so that a positive one is a higher binding energy. Its initial-state part is the change in the depth of the shell's Kohn–Sham level without a hole, and its final-state part is the rest, which is negative where the hole is better screened. Satellites, multiplets and vibrations are left out.", "method": "Plane-wave PAW DFT in VASP 6.6.1, in r²SCAN, RPBE and PBEsol, all on that one structure, with a cutoff of 450 eV, real-space projectors, Gaussian smearing of 0.15 eV, a Γ-centred 3×3 mesh, and the Coulomb kernel cut off across the vacuum. The PAW files are Rh, C, O and H. Each energy is the difference of two self-consistent total energies, with and without the hole (ΔSCF). The hole is spherical and has no spin, and the rest of the core is frozen. The runs have no spin. The electron goes to the Fermi level. Our own classical correction, for a charge and its mirror image with the calculated dipole, takes out the repulsion of the hole's periodic images. Charges are Bader's, from critic2, and count the hole's own. They're only a rough guide to a shift, since a hole makes its atom's basin swell, and the border between two atoms of one element moves easily. So a species' gain of Bader electrons overstates what the hole draws from the slab, most of all where its atom is bonded to the surface. A bond here is a distance within about 0.4 Å of the sum of two covalent radii.", "scale": "The calculation gives only differences, so each functional is made to match one measured line of each element, which no shift depends on: O 1s at 539.9 eV in H2O gas (as given by Ozaki et al., 2016); C 1s at 290.84 eV in CH4 gas (as given by Wang and Chong, 2025); Rh 3d5/2 at 307.2 eV from the Fermi level in rhodium (as given by the X-Ray Data Booklet).", "known_errors": "Our lab check was on faces of metals, clean and with atoms or small molecules. r²SCAN missed 19 measured shifts of the substrate's own top atoms by 0.07 eV on average, or 20% of their mean size (RPBE by 0.06 eV and PBEsol by 0.06 eV), and by 0.1 at most, and had the right sign in 15 of the 15 of 0.2 eV or more. It missed 34 binding energies by 0.20 eV on average, or 0.05% (RPBE by 0.26 eV and PBEsol by 0.27 eV), and by 0.7 at most. In a change of those from one species or surface to another it missed by 0.29 eV, or 23% of the changes' mean size. That met our own marks. On the molecules by which we chose the PAW files, r²SCAN's shifts differed on average from those of all-electron PySCF, whose whole core relaxes, by 0.03 eV for O (2%; 8 molecules; 0.05 eV in the final-state part alone) and 0.05 eV for C (1%; 10 molecules; 0.03 eV in the final-state part alone). No all-electron calculation has tested the frozen core of Rh. In tests on Al, Cu or Ru, a line moved by 0.02 eV on average and 0.07 at most with the holes twice as far apart, at the same coverage (6 holes, in PBEsol); by 0.01 eV on average and 0.02 at most with a finer k-mesh (6 holes, in PBEsol); by 0.04 eV on average and 0.14 at most with a cutoff of 600 eV and exact projectors (6 holes, in r²SCAN). At the top of a tall species the holes' distance moved one by 0.11 eV. No thicker slab of a metal was tested. No shift of a surface species from a free molecule was checked against measurements, and such a one also has the error of the face's vacuum level. The lines are for this coverage, and include the field of the species in the other cells. In three PBEsol tests outside metals, a quarter of the coverage moved a line by 0.14 to 0.37 eV, or 14 to 27% of the species' change to the vacuum level. A line also depends on its structure: bonds 0.02 Å shorter moved one molecule's Hf 4f by 0.22 eV.", "substrate": {"about": "Its own lines are of a hole in a supercell of 64 atoms of the bulk crystal, at the slab's calculated lattice. The scales' crystals have lattices of their own, so even a pure metal's line can differ a little from the one that sets its scale.", "binding_energy_eV": {"Rh 3d5/2": {"r²SCAN": 307.22, "RPBE": 307.22, "PBEsol": 307.22}}, "clean_face's_work_function_eV": {"r²SCAN": 5.14, "RPBE": 4.97, "PBEsol": 5.29}, "work_function_with_the_species_in_r²SCAN_eV": 4.18}, "lines": [{"line": "O 1s", "atom": "O1", "which_is": "O in iPrOH, bonded to H and C, and to Rh of the surface", "atoms_like_it_with_itself": 1, "bond_lengths_ang": {"H": [0.97], "C": [1.46], "surface Rh": [2.22]}, "height_over_the_clean_face's_outermost_heavy_atom_ang": 2.3, "binding_energy_eV": {"r²SCAN": 532.65, "RPBE": 532.62, "PBEsol": 532.59}, "shifts": [{"from": "free iPrOH's O bonded to H and C", "eV": {"r²SCAN": -0.71, "RPBE": -0.87, "PBEsol": -0.69}, "initial-state_part_in_r²SCAN_eV": 2.48, "final-state_part_in_r²SCAN_eV": -3.19}], "in_r²SCAN": {"bader_charge_without_and_with_the_hole_e": [-1.15, -0.83], "species'_gain_of_bader_electrons_with_the_hole": 0.42, "correction_for_the_hole's_images_already_included_eV": -0.04}}, {"line": "C 1s", "atom": "C2", "which_is": "C in iPrOH, bonded to H, O and 2 C", "atoms_like_it_with_itself": 1, "bond_lengths_ang": {"H": [1.11], "O": [1.46], "C": [1.51, 1.51]}, "height_over_the_clean_face's_outermost_heavy_atom_ang": 3.0, "binding_energy_eV": {"r²SCAN": 286.18, "RPBE": 286.12, "PBEsol": 286.04}, "shifts": [{"from": "free iPrOH's C bonded to H, O and 2 C", "eV": {"r²SCAN": -0.94, "RPBE": -1.08, "PBEsol": -0.98}, "initial-state_part_in_r²SCAN_eV": 1.54, "final-state_part_in_r²SCAN_eV": -2.48}], "in_r²SCAN": {"bader_charge_without_and_with_the_hole_e": [0.46, -0.62], "species'_gain_of_bader_electrons_with_the_hole": 0.39, "correction_for_the_hole's_images_already_included_eV": -0.09}}, {"line": "C 1s", "atom": "C3", "which_is": "C in iPrOH, bonded to 3 H and C", "atoms_like_it_with_itself": 2, "bond_lengths_ang": {"H": [1.09, 1.09, 1.1], "C": [1.51]}, "height_over_the_clean_face's_outermost_heavy_atom_ang": 3.3, "binding_energy_eV": {"r²SCAN": 284.55, "RPBE": 284.56, "PBEsol": 284.38}, "shifts": [{"from": "free iPrOH's C bonded to 3 H and C", "eV": {"r²SCAN": -0.87, "RPBE": -1.0, "PBEsol": -0.92}, "initial-state_part_in_r²SCAN_eV": 1.3, "final-state_part_in_r²SCAN_eV": -2.17}], "in_r²SCAN": {"bader_charge_without_and_with_the_hole_e": [0.0, -1.11], "species'_gain_of_bader_electrons_with_the_hole": 0.32, "range_of_the_like_atoms'_initial-state_shifts_from_this_one_eV": [0.0, 0.22], "correction_for_the_hole's_images_already_included_eV": -0.14}}, {"line": "Rh 3d5/2", "atom": "Rh4", "which_is": "surface Rh bonded to 9 Rh, and to O of the species", "atoms_like_it_with_itself": 1, "bond_lengths_ang": {"Rh": "2.68 to 2.70", "species O": [2.22]}, "height_over_the_clean_face's_outermost_heavy_atom_ang": 0.1, "binding_energy_eV": {"r²SCAN": 307.03, "RPBE": 307.0, "PBEsol": 307.02}, "shifts": [{"from": "the substrate's own line", "eV": {"r²SCAN": -0.19, "RPBE": -0.22, "PBEsol": -0.2}, "initial-state_part_in_r²SCAN_eV": -0.25, "final-state_part_in_r²SCAN_eV": 0.06}], "in_r²SCAN": {"bader_charge_without_and_with_the_hole_e": [0.11, -0.01], "correction_for_the_hole's_images_already_included_eV": 0.0}}], "agreement_of_the_functionals": {"shifts_whose_sign_they_agree_on": 4, "shifts_whose_sign_they_disagree_on": 0, "their_mean_span": "0.12 eV, or 18% of the shifts' mean size"}, "clean_face's_top_atoms'_binding_energies_in_r²SCAN_eV": ["Rh bonded to 9 Rh, 0.0 Å deep: 306.79", "Rh bonded to 12 Rh, 2.2 Å deep: 307.41"], "structure": {"about": "In Å, with z along the outward normal. The atoms with lines are numbered, and the rest of the species and the slab's nearest atoms follow.", "cell_ang": [[10.714, 0.0, 0.0], [-5.357, 9.279, 0.0], [0.0, 0.0, 22.0]], "atoms": ["O1 0.00 0.00 0.00", "C2 -1.23 0.34 0.71", "C3 -1.15 1.80 1.06", "Rh4 0.07 0.17 -2.21", "C -1.38 -0.58 1.90", "H -0.32 1.99 1.75", "H -0.98 2.40 0.15", "H -2.08 2.13 1.51", "H -2.07 0.17 0.01", "H -1.43 -1.62 1.58", "H -0.53 -0.46 2.59", "H -2.30 -0.35 2.44", "H 0.13 -0.96 0.05", "Rh -2.63 0.16 -2.28", "Rh -1.28 2.51 -2.28", "Rh 1.40 0.93 -4.41", "Rh -1.26 0.93 -4.42", "Rh 2.76 0.16 -2.28", "Rh 1.42 2.50 -2.29", "Rh 0.07 -1.38 -4.42", "Rh -1.28 -2.17 -2.29", "Rh 1.42 -2.17 -2.29", "Rh 0.07 4.81 -2.28"]}, "run_times": ["the ground state of a slab in VASP, in PBEsol and then RPBE and then r²SCAN (76 atoms): 2,229 s on 16 vCPUs (AMD EPYC).", "a core hole of a slab in VASP, in PBEsol and then RPBE and then r²SCAN, 4 runs (76 atoms): 1,849 to 3,399 s each on 16 vCPUs (AMD EPYC)."]}